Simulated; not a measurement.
{"formula": "AuScS2", "space_group": "C2/m", "property": "effective masses", "method": {"name": "r²SCAN without spin–orbit coupling or phonons, as the bare bands' conductivity masses, averaged over each edge's carriers at 300 K", "program": "The DFT code and BoltzTraP2 26.3.1", "known_error": "In our tests against HSE06 with spin–orbit coupling, r²SCAN's mean masses were 8% off for the electrons of 12 semiconductors and 13% off for the holes of nine, which were mostly too light."}, "notes": ["A carrier's mass is the harmonic mean over directions.", "The distance to the next band is the least at one k-point, among the states within 0.1 eV of the edge.", "Spin–orbit coupling on its heavy atoms can change the masses markedly.", "Coordinates of k are in the reciprocal axes of the conventional cell.", "The remaining notes are on the crystal's structure and ground state.", "The gap in r²SCAN is typically 20 to 30% too narrow, by our tests."], "caution": "Some of these results are doubtful; see the notes after them.", "structure": {"cell": {"a": 7.261, "b": 14.682, "c": 3.653, "beta": 113.3}, "sites": [["Au", "4i", 0.2349, 0, 0.2554], ["Sc", "4g", 0, 0.2889, 0], ["S", "8j", 0.2495, 0.3438, 0.7021]], "relaxed_in": "r²SCAN", "starting_structure": "a calculated one from the Alexandria database"}, "values": {"electron_mass_mₑ": 0.47, "electron_masses_by_direction_mₑ": {"along b": 0.32, "at 10° from c": 0.55, "at 10° from the normal to the bc plane": 0.73}, "electron_density_of_states_mass_mₑ": 0.77, "effective_density_of_conduction_states_at_300_K_per_cm3": 1.7e+19, "conduction_bottom_at": "near k = (0.37, 1, −0.43)", "distance_to_the_next_conduction_band_eV": 0.99, "hole_mass_mₑ": 0.65, "hole_masses_by_direction_mₑ": {"at 8° from the normal to the bc plane": 0.29, "along b": 1.2, "at 8° from c": 3.5}, "hole_density_of_states_mass_mₑ": 1.5, "effective_density_of_valence_states_at_300_K_per_cm3": 4.5e+19, "valence_top_at": "zone-boundary point k = (0, 1, 0)", "distance_to_the_next_valence_band_eV": 0.23}, "ground_state": {"method": "r²SCAN", "program": "dft", "energy_above_hull_meV_per_atom": 105, "magnetic_order": "none"}, "notes_on_the_results": {"notes": ["HSE06 puts the valence top near k = (0.33, 0.13, −0.36), so the holes' masses may differ from these."]}, "run_times": {"this_property": ["r²SCAN single point with band energies, 2 runs (8 atoms, 63 k-points): 7 s (bands at 1 k-point) and 16 s (bands at 93 k-points) on 4 vCPUs (Intel Xeon).", "r²SCAN single point with band energies, 4 runs (8 atoms, 63 k-points): from 4 s (bands at 251 k-points) to 11 s (bands at 320 k-points) on 16 vCPUs, summing to 32 s.", "BoltzTraP2, band interpolation and Boltzmann transport (8 atoms, 4 bands, 592 irreducible k-points): 6 s on 4 vCPUs (AMD EPYC).", "Together these used 10 vCPU-minutes."]}}